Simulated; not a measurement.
{"formula": "LiSn2SbTe4", "space_group": "P2/m", "property": "optical response and colour of a metal", "method": {"name": "r²SCAN+rVV10", "program": "dft", "known_error": "In our tests on 21 metals, its reflectance near 633 nm missed the measured one by 4 percentage points in the median, but by 19 to 28 in copper, TiN and AuAl₂, and in an earlier test by 38 in VN."}, "notes": ["The spectrum is that of independent particles, without local fields or spin–orbit coupling. The free electrons' damping isn't calculated, but taken as 0.1 eV. The transitions between bands are smeared by 0.1 eV, and their lifetimes, which would smooth peaks and dips, are left out.", "A reflectance is a flat surface's at normal incidence, and the colour is that of its mirror reflection in daylight. They and ε are means over polarisations. The film is free-standing and has that mean ε, and the sunlight is AM1.5G. The sphere is far smaller than the wavelength, and a value for a range is a mean over photon energy. The dip is the lowest clear local minimum from 390 to 750 nm, and its place is only rough.", "The lowest plasmon is taken as the first energy at which ε₁ rises through zero with an ε₂ under 2, or under 5 if that zero is sharp. The strongest peak of energy loss can lie far higher. Over 8 eV ε₁ often grazes zero, so the plasmon can be many eV wide, and another zero could have counted. Its energy hasn't been tested against measurement."], "structure": {"cell": {"a": 7.556, "b": 4.393, "c": 7.56, "beta": 109.08}, "sites": [["Li", "1a", 0, 0, 0], ["Sn", "1f", 0, 0.5, 0.5], ["Sn", "1g", 0.5, 0, 0.5], ["Sb", "1e", 0.5, 0.5, 0], ["Te", "2m", 0.2451, 0, 0.7595], ["Te", "2n", 0.2424, 0.5, 0.2392]], "relaxed_in": "r²SCAN+rVV10", "starting_structure": "a calculated one from the Alexandria database"}, "values": {"unscreened_plasma_energy_of_free_electrons_eV": 1.79, "least_unscreened_plasma_energy_over_polarisations_eV": 1.12, "polarisation_of_plasmon_and_onset": "in the direction in which the crystal conducts best", "lowest_plasmon_eV": 15.33, "interband_onset_eV": null, "reflectance_percent": {"450 nm": 57, "550 nm": 64, "633 nm": 66, "650 nm": 66}, "permittivity_at_633_nm": {"ε1": -10, "ε2": 27}, "dip_in_reflectance": {"wavelength_nm": 400, "reflectance_percent": 55}, "interband_ε2": {"0.5 eV": 35, "0.75 eV": 44, "1 eV": 66, "1.25 eV": 58, "1.5 eV": 45, "2 eV": 26, "3 eV": 13, "5 eV": 3.9}, "plasmonic_quality_−ε1/ε2_at_633_nm": 0.37, "colour_CIELAB": {"L*": 84, "a*": 0, "b*": 6, "C*": 6}, "sunlight_absorbed_by_an_opaque_piece_percent": 36, "daylight_through_a_10_nm_film_percent": 20, "width_of_hyperbolic_range_eV": 0.0, "absorption_of_a_small_sphere_in_water_um2_per_um3": {"400 to 700 nm": 15, "700 to 1350 nm": 2.9}, "mean_interband_ε2_from_800_to_2500_nm": 52}, "ground_state": {"method": "r²SCAN+rVV10", "program": "dft", "energy_above_hull_meV_per_atom": 23, "magnetic_order": "none"}, "notes_on_the_results": {"notes": ["The free electrons' plasma energy is 1.79 eV (2.1 along b, 2.0 at 51° from a and 1.1 at 32° from c). The plasmon is given for light polarised in the direction in which the crystal conducts best. That polarisation's ε₁ first rises through zero at 0.24 eV, but with an ε₂ of 51 that is too damped to count as a plasmon. The lowest zero that is sharp, or has little loss, is the plasmon at 15.33 eV.", "Up to 8 eV, the mean ε₂ of the transitions between bands has local peaks of 70 at 1.1 eV and 5.7 at 6.6 eV. For light polarised in the direction in which the crystal conducts best, the ε₂ of the transitions between bands is already over 1 at 0.3 eV, the lowest energy that is looked at, so no onset is given. A clear window, in which it stays under 1 just above the plasmon, is looked for only where the plasmon lies under 5 eV.", "The absorption of a small sphere of it in water has no strong, clear peak between 0.5 and 5 eV, but rises to 139 μm² per μm³ by 5 eV. The sphere's plasmon needs ε₁ near −3.5 and a small ε₂.", "From 6.03 eV to 6.58 eV, ε₁ is negative for one polarisation and positive for another, and that is the widest of several such stretches. But to count as hyperbolic it has to be larger in size than ε₂ in both, and no such range is 0.05 eV wide. Within that stretch it comes nearest at 6.12 eV, where ε is −0.41 + 3.9i at 40° from c and 0.41 + 4.2i at 21° from a."]}, "run_times": {"this_property": ["r²SCAN+rVV10 single point with independent-particle optics (8 atoms, 250 k-points, 122 bands, k·p interpolation between the k-points): 38 s on 16 vCPUs (Intel Xeon)."]}}